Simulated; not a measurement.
{"formula": "Rh2TiAl", "space_group": "Fm-3m", "property": "relaxed structure and formation energy", "method": {"name": "r²SCAN", "program": "dft", "known_error": "On alloys and other crystals with few anions or none in our tests, it missed measured formation enthalpies by 0.05 eV per atom and volumes by 1.5% on average. Its competing phases and elements may have used any of our builds. Put on one zero, their energies agreed within 0.13 meV per atom in nine of ten, but about one magnetic run in fifty ended in another state."}, "notes": ["A learned potential took the relaxation's first steps, and DFT finished it. No distortion of lower symmetry was looked for, except any that an order of spins or orbitals brings, so the crystal may be unstable against one.", "The hull is built from a list of measured and predicted phases of these elements, in the same method. Most of those were relaxed by a learned potential and then loosely by DFT, which in a few left the potential's cell as it was.", "In our tests the cohesive energies of 22 transition metals missed by 0.4 eV per atom on average, and a compound carries its elements' errors in proportion.", "The states at the Fermi level are averaged over about 0.1 eV.", "The formation energy is relative to fcc Rh, ω-Ti (lower in r²SCAN than its usual form) and fcc Al.", "The relaxed crystal is itself among the listed phases, one from the Materials Project."], "caution": "Some of these results are doubtful; see the notes after them.", "values": {"formation_energy_eV_per_atom": -1.059, "energy_above_hull_meV_per_atom": 18, "cohesive_energy_eV_per_atom": 5.85, "band_gap_eV": 0.0, "states_at_fermi_level_per_eV_per_atom": 0.72, "unenhanced_sommerfeld_coefficient_mJ_per_K2_per_mol_of_atoms": 1.7, "density_g_per_cm3": 8.31, "volume_Å3_per_atom": 14.03, "magnetic_order": "none", "dimensions_of_bonding": 3, "is_polar": false, "nearest_neighbours_Å": {"Rh–Al": 2.63, "Rh–Ti": 2.63}, "neighbours": {"Rh": "4 Ti at 2.63 Å, 4 Al at 2.63 Å and 6 Rh at 3.04 Å", "Ti": "8 Rh at 2.63 Å and 6 Al at 3.04 Å", "Al": "8 Rh at 2.63 Å and 6 Ti at 3.04 Å"}, "lowest_mixture_of_other_formulas": [{"formula": "TiRh4Al3", "space_group": "P4/mmm", "share_of_atoms": 0.571, "formation_energy_eV_per_atom": -1.111, "structure_is_from": "Alexandria"}, {"formula": "Ti5Rh6Al", "space_group": "Immm", "share_of_atoms": 0.429, "formation_energy_eV_per_atom": -0.888, "structure_is_from": "Alexandria"}], "energy_above_that_mixture_meV_per_atom": -44}, "structure": {"cell": {"a": 6.077}, "sites": [["Rh", "8c", 0.25, 0.25, 0.25], ["Ti", "4a", 0, 0, 0], ["Al", "4b", 0.5, 0.5, 0.5]], "relaxed_in": "r²SCAN", "before_relaxation": {"source": "a calculated one from the Open Quantum Materials Database", "space_group": "Fm-3m", "cell": {"a": 6.111}, "sites": [["Rh", "8c", 0.25, 0.25, 0.25], ["Ti", "4a", 0, 0, 0], ["Al", "4b", 0.5, 0.5, 0.5]]}}, "notes_on_the_results": {"notes": ["In a separate calculation of its elastic constants at 0 K, a strain lowered the structure's energy, so it came out mechanically unstable. These values are for it undistorted.", "The crystal lies 18 meV per atom above another structure of this formula, one from OQMD in space group I4/mmm. That structure has a formation energy of −1.077 eV per atom and 14.0 Å³ per atom, and is listed with 4 atoms in its primitive cell. On its own mesh of k-points, that structure's gap is zero in r²SCAN.", "No lower state came from starting with parallel or opposed spins."]}, "run_times": {"relaxation_and_ground_state": ["The learned potential PET-MAD, first guess at the structure, which DFT may not use (4 atoms): 13 s on 4 vCPUs (AMD EPYC).", "r²SCAN single point, 15 runs: from 4 s (4 atoms, 8×8×8 k-mesh, light settings) to 13 s (8 atoms, 256 k-points, spin-polarised, light settings) on 4 vCPUs, summing to 2.0 min.", "r²SCAN relaxation, 2 runs (4 atoms, 4 steps): 8 s (9×9×9 k-mesh) and 10 s (16×16×16 k-mesh) on 4 vCPUs.", "r²SCAN single point with band energies (4 atoms, 9×9×9 k-mesh, bands at 132 k-points): 5 s on 4 vCPUs (AMD EPYC).", "Together these used 11 vCPU-minutes."]}}